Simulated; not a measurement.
{"formula": "C6H14ClNO6", "space_group": "P2_1", "property": "spin–orbit splittings at the band edges", "method": {"name": "r²SCAN with spin–orbit coupling", "program": "dft", "known_error": "In our tests on 11 semiconductors with no atom heavier than tellurium, r²SCAN's split-off energies were typically 5% under the measured ones (in Carrier and Wei, arXiv:cond-mat/0403409), while its gaps are usually too narrow, and its spin splittings have had only one test against measurement (Sakano et al., arXiv:1205.3005)."}, "notes": ["The bands, and so the gap, were made self-consistent with spin–orbit coupling, with no atom moved.", "Coordinates of k are in the reciprocal axes of the conventional cell.", "The remaining notes are on the crystal's structure and ground state.", "In a crystal of molecules, the gap in r²SCAN+rVV10 was typically 35 to 45% narrower than by G₀W₀ in our tests."], "caution": "The crystal's structure or ground state is in some doubt; see the notes after the results.", "values": {"r²SCAN_gap_without_the_coupling_eV": 5.84, "r²SCAN_gap_with_the_coupling_eV": 5.84, "valence_top_at": "Γ", "conduction_bottom_at": "zone-boundary point k = (0.5, 0, 0)", "valence_spin_splitting_meV": 0, "valence_spin_splitting_coefficient_α_eV_Å": "under 0.05", "conduction_spin_splitting_meV": 0, "conduction_spin_splitting_coefficient_α_eV_Å": "under 0.05"}, "structure": {"cell": {"a": 5.304, "b": 8.784, "c": 10.415, "beta": 90.73}, "sites": [["C", "2a", -0.0274, 0.0334, 0.0555], ["C", "2a", -0.0006, 0.998, 0.819], ["C", "2a", 0.1528, 0.9651, 0.6986], ["C", "2a", 0.1509, 1, 0.9452], ["C", "2a", 0.211, 0.7975, 0.6841], ["C", "2a", 0.358, 0.1201, 0.9423], ["H", "2a", 0.0846, 0.611, 0.194], ["H", "2a", 0.0996, 0.6497, 0.9533], ["H", "2a", 0.0315, 0.6269, 0.4147], ["H", "2a", 0.1094, -0.0065, 0.5013], ["H", "2a", 0.0694, 1.0227, 0.148], ["H", "2a", 0.1561, 0.4161, 0.1758], ["H", "2a", 0.1611, 0.4558, 0.4282], ["H", "2a", 0.1897, 0.4572, 0.9448], ["H", "2a", 0.2375, 0.8881, 0.9612], ["H", "2a", 0.3268, 0.0307, 0.6987], ["H", "2a", 0.2789, 0.2301, 0.9136], ["H", "2a", 0.4439, 0.1333, 0.0372], ["H", "2a", 0.445, 0.6468, 0.7396], ["H", "2a", 0.5081, 0.0925, 0.8758], ["O", "2a", 0.0756, 0.711, 0.624], ["O", "2a", 0.188, 0.3207, 0.6477], ["O", "2a", 0.3959, 0.7222, 0.3526], ["O", "2a", 0.4191, 0.7583, 0.7468], ["O", "2a", 0.4992, 0.9391, 0.4778], ["O", "2a", 0.5215, 0.4566, 0.7491], ["N", "2a", 0.007, 0.0127, 0.5824], ["Cl", "2a", 0.4528, 0.3584, 0.642]], "relaxed_in": "r²SCAN+rVV10", "starting_structure": "a measured one from the Crystallography Open Database"}, "ground_state": {"method": "r²SCAN+rVV10", "program": "dft", "energy_above_hull_meV_per_atom": 428, "magnetic_order": "none"}, "notes_on_the_results": {"notes": ["Without the coupling, neither edge is a threefold level that lies clear of the other bands, so no split-off energy is given.", "Spins at the valence edge: the band's two branches lie within 1 meV of each other. Near Γ they have no splitting that is linear in k, or one with a coefficient under 0.05 eV Å. The fit gives about 0.005, which is too small to be resolved here.", "Spins at the conduction edge: the band's two branches lie within 1 meV of each other. Near the zone-boundary point k = (0.5, 0, 0) they have no splitting that is linear in k, or one with a coefficient under 0.05 eV Å.", "The remaining notes are on the crystal's structure and ground state.", "The crystal's relaxation moved far from the starting structure.", "Its volume ends 8% smaller than in the measured structure from which it began. The calculation leaves out thermal and zero-point expansion."]}, "run_times": {"this_property": ["r²SCAN single point, 2 runs (56 atoms): 9 s (24 k-points) and 34 s (90 k-points) on 16 vCPUs (Intel Xeon).", "r²SCAN single point with band energies, 2 runs (56 atoms, 24 k-points): 17 s (bands at 10 k-points) and 19 s (bands at 75 k-points) on 16 vCPUs.", "r²SCAN+SOC single point with band energies (56 atoms, 24 k-points, with a search for the band edges over many further k-points): 3.3 min on 16 vCPUs (Intel Xeon).", "Together these used 74 vCPU-minutes."]}}